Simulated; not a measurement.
{"formula": "CeFe2Al10", "space_group": "Cmcm", "property": "magnetic moments under pressure", "method": {"name": "r²SCAN, from cells of slightly less and more volume with the shape and atoms relaxed, at 0 K", "program": "dft", "known_error": "In our tests of r²SCAN on three strongly magnetic metals, the net moment's fall with pressure was within 12% of the measured one in two of them, but three times too small in YFe₂, and in 29 crystals whose d ln m/d ln V was 1 or more, another meta-GGA found no magnetic order in half, and typically differed by a factor of two in the rest."}, "notes": ["The remaining notes are on the crystal's structure and ground state.", "r²SCAN leaves the 4f electron of trivalent Ce at the Fermi level, which can make an insulator a metal. A partly filled 4f shell has several states in r²SCAN, and a calculation can end in one that is up to 0.1 eV per atom above the lowest.", "r²SCAN can give a metal moments that are too large, or that the real one lacks, and can choose the wrong order."], "structure": {"cell": {"a": 8.914, "b": 10.153, "c": 8.966}, "sites": [["Ce", "4c", 0, 0.1228, 0.25], ["Fe", "8d", 0.25, 0.25, 0], ["Al", "8e", 0.2278, 0, 0], ["Al", "8f", 0, 0.1624, 0.5987], ["Al", "8f", 0, 0.3769, 0.0532], ["Al", "8g", 0.1489, 0.6276, 0.25], ["Al", "8g", 0.2301, 0.3608, 0.25]], "relaxed_in": "r²SCAN", "starting_structure": "a calculated one from the Materials Project"}, "values": {"log_moment_slope_with_log_volume": 6.52, "hydrostatic_bulk_modulus_GPa": 96.1}, "ground_state": {"method": "r²SCAN", "program": "dft", "energy_above_hull_meV_per_atom": 0, "magnetic_order": "antiferromagnetic"}, "notes_on_the_results": {"notes": ["With 2% less and more volume (steps of 0.02 in ln V), and the shape and atoms relaxed, in the same magnetic order, the pressure changes by +2.01 and −1.84 GPa, which is a bulk modulus of 96.1 GPa. Each 1% of volume changes a by 0.34%, b by 0.29% and c by 0.37%.", "The integral of the spin density's size, which is 0.31 μB per atom, changes by −14.03% when squeezed and by +12.06% when stretched, so d ln m/d ln V is 6.52."]}, "run_times": {"this_property": ["r²SCAN relaxation in a fixed cell, 6 runs (52 atoms, 120 k-points, spin-polarised): from 7.5 min (1 step) to 26 min (5 steps) on 16 vCPUs (AMD EPYC), summing to 1.7 h."]}}